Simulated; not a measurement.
{"material": "HfO2 with Nd on 6.25% of the cation sites and compensating vacancies on 1.56% of the O sites, as a (111) film at 0% biaxial strain", "wanted": "its permittivity, stiffness and piezoelectric constants", "series": ["HfO2 with 2 X on cation sites and 1 anion vacancy, in a cell of 32 formula units, as a (111) film at 0% strain: the element X changes", "Fluorite oxides with 2 Nd on cation sites and 1 anion vacancy, in a cell of 32 formula units, as a (111) film at 0% strain: the host changes", "HfO2 with 2 Nd on cation sites and 1 anion vacancy, in a cell of 32 formula units, as a (111) film: the strain changes"], "method": "Plane-wave PAW DFT in our DFT code, at 0 K, in a neutral periodic cell of 32 formula units, Hf30Nd2O63, with a smooth cutoff centred at 570 eV (510 in HSE06). Structures were searched with the learned potential PET-MAD, and relaxed on the forces of r²SCAN+rVV10. The cations are in one fixed quasi-random arrangement. Vacancies and guest anions are on the lowest sites that a search of each stress-free phase found. The search for the tetragonal phase leans against forms in which Hf and Zr lose their eighth bond, so such a form can lie lower. The film is a bulk cell with no surfaces, whose plane is held at this strain from the same composition's stress-free polar phase (positive is tensile). It can stretch and shear out of that plane. The other phases are clamped to that plane, each in the lowest of the orientations that fit it best. One that wasn't found may last in an orientation that fits less well. The 4f shell of Nd is held in the core. Values in r²SCAN, PBEsol and LDA are each relaxed again in that functional, on its own lattice. Gaps are between the last filled and the first empty level on four k-points that include Γ, after a search for lower electronic states, and HSE06's are on the r²SCAN+rVV10 structures. Optical permittivities and Born charges are by perturbation theory, on k-points that our DFT code refines. The ions' harmonic response, the stiffness and the Berry phases are by finite differences on the k-point (¼, ¼, ¼).", "definitions": "Permittivities are relative and at fixed strain, stiffnesses are at fixed field, and piezoelectric constants are the proper ones. All are those of one domain, with no part from moving walls, hopping defects or a change of phase. Axes 1, 2 and 3 are x, y and z, which lie along or near each cell's a, b and c. In the polar phase a is the long axis, and c points along the polarisation as counted from the fluorite structure. The tetragonal phase has a cell like the fluorite's, and its fourfold axis is that of its largest shift, which is usually a. d33f is along the normal of the film, with the plane across it clamped. A mean is a third of the trace. Stiffnesses are the slopes of the stress in the strained state, and C13 is that of σ3. The effective polar frequency is that at which one vibration with all the Born charges' strength would give the ions' part of the permittivity. The shifts are means along axis 3, for a field or a strain along it, and linearity is tested only there. Coordinations are Hoppe's effective ones.", "known_errors": ["Mean errors of r²SCAN+rVV10 against measurements at room temperature, with marks that were set beforehand: monoclinic and polar fluorites' static permittivity, 17% on 4 values (mark 25%); bulk yttria-stabilised zirconia's static permittivity, 21% on 4 values (mark 20%) and 44% on 1 change with doping, which misses; doped tetragonal and cubic films' static permittivity, 41% on 6 values (mark 25%), which misses; yttria-stabilised zirconia's optical permittivity, 9% on 1 value (mark 10%).", "For HfO2 and its alloys alone, the sizes were off by these amounts: static permittivity −31 to +145% (8 values).", "For ZrO2 and its alloys alone, the sizes were off by these amounts: static permittivity −11 to +27% (6 values); optical permittivity +9% (1 value).", "Laboratories differ by up to about half on these permittivities. Stiffnesses, piezoelectric constants, strained films and uncompensated vacancies weren't checked against measurements.", "Against denser k-meshes, in one or two doped cells, the semilocal permittivities, stiffnesses and e33 moved by 0.2% at most, and the shears' e by under 2%, but the one k-point splits tetragonal HfO2's two equal principal values by up to 6%.", "In 16 polar cells VASP, along our DFT code's patterns of shifts, differed on average by 2.9% in the ions' part of ε33, 3.7% in e33 and 0.6% in C33.", "In 3 doped hafnias, the standard deviation between two or three quasi-random arrangements was 0 to 2% in the monoclinic phase's mean static permittivity, 1 to 5% in the polar one's, 18 to 39% in the tetragonal one's and 7 to 43% in e33.", "In 5 doped zirconias, the standard deviation between two or three quasi-random arrangements was 0 to 1% in the monoclinic phase's mean static permittivity, 1 to 10% in the polar one's, 2 to 7% in the tetragonal one's and 3 to 32% in e33."], "doubts": ["Some of these results are doubtful; see the notes after them."], "phases": {"polar orthorhombic (Pca2₁)": {"mean_static_permittivity": {"r²SCAN+rVV10": 21.7, "r²SCAN": 22.4, "PBEsol": 23.0, "LDA": 21.7}, "static_permittivity_normal_to_the_film": {"r²SCAN+rVV10": 21.6, "r²SCAN": 22.3, "PBEsol": 22.9, "LDA": 21.7}, "static_permittivity_11_22_33": {"r²SCAN+rVV10": [19.2, 22.9, 22.8], "r²SCAN": [19.8, 23.9, 23.5], "PBEsol": [20.4, 24.8, 23.8], "LDA": [19.3, 23.5, 22.4]}, "mean_optical_permittivity": {"r²SCAN+rVV10": 4.7, "r²SCAN": 4.67, "PBEsol": 5.1, "LDA": 5.12}, "e33_C_per_m2": {"r²SCAN+rVV10": -1.44, "r²SCAN": -1.32, "PBEsol": -1.36, "LDA": -1.51}, "e31_C_per_m2": {"r²SCAN+rVV10": -1.52, "r²SCAN": -1.79, "PBEsol": -1.46, "LDA": -1.17}, "e32_C_per_m2": {"r²SCAN+rVV10": -1.5, "r²SCAN": -1.49, "PBEsol": -1.42, "LDA": -1.39}, "e15_C_per_m2": {"r²SCAN+rVV10": -0.24, "PBEsol": -0.23, "LDA": -0.15}, "e24_C_per_m2": {"r²SCAN+rVV10": 0.6, "r²SCAN": 0.58, "PBEsol": 0.65, "LDA": 0.68}, "d33f_pm_per_V": {"r²SCAN+rVV10": -2.65, "r²SCAN": -2.9, "PBEsol": -2.44, "LDA": -2.05}, "C11_C22_C33_GPa": {"r²SCAN+rVV10": [376, 385, 381], "r²SCAN": [352, 384, 383], "PBEsol": [359, 370, 366], "LDA": [396, 388, 380]}, "C23_C13_C12_GPa": {"r²SCAN+rVV10": [127, 114, 146], "r²SCAN": [126, 105, 136], "PBEsol": [124, 113, 142], "LDA": [133, 129, 161]}, "C44_C55_C66_GPa": {"r²SCAN+rVV10": [92, 85, 122], "r²SCAN": [90, 79, 117], "PBEsol": [85, 79, 115], "LDA": [90, 88, 124]}, "gap_eV": {"r²SCAN+rVV10": 3.86, "r²SCAN": 3.92, "PBEsol": 3.41, "LDA": 3.38, "HSE06": 4.94}, "lattice_constants_A": {"r²SCAN+rVV10": [5.254, 5.043, 5.088], "r²SCAN": [5.27, 5.057, 5.104], "PBEsol": [5.249, 5.043, 5.086], "LDA": [5.201, 5.002, 5.041]}, "what_explains_them_in_r²SCAN+rVV10": {"volume_per_cation_site_A3": 33.7, "density_g_per_cm3": 10.243, "by_element": {"Nd": {"coordination": 6.5, "bond_A": 2.344, "bader_charge_e": 2.2, "mean_born_charge_e": 4.15, "shift_against_O_pm_per_MV_per_cm": 0.96, "shift_against_O_pm_per_percent_of_strain": -2.08}, "Hf": {"coordination": 6.7, "bond_A": 2.13, "bader_charge_e": 2.73, "mean_born_charge_e": 5.18, "shift_against_O_pm_per_MV_per_cm": 0.75, "shift_against_O_pm_per_percent_of_strain": -1.01}, "O": {"coordination": 3.4, "bond_A": 2.134, "bader_charge_e": -1.37, "mean_born_charge_e": -2.6}}, "mean_stress_in_the_plane_GPa": 0.2, "anions'_mean_polar_shift_A": 0.275, "vacancies'_and_guest_anions'_sites": [{"what": "anion vacancy", "bonded_sites": ["Hf", "Hf", "Nd"], "nearest_dopant_A": 2.0}], "effective_polar_frequency_per_cm": 299, "ions'_part_of_the_permittivity_33": {"linear": 18.2, "between fields of ±1 MV/cm": 18.2}, "with_the_ions_clamped": {"e33_C_per_m2": 0.58, "C33_GPa": 439}, "ions'_part_of_e33_C_per_m2": {"linear": -2.02, "between strains of ±0.5%": -2.03}}}, "tetragonal (P4₂/nmc)": {"orientation": "It has its fourfold axis at about 55° to the film's normal.", "mean_static_permittivity": {"r²SCAN+rVV10": 33.2, "r²SCAN": 38.2, "PBEsol": 35.7, "LDA": 31.7}, "static_permittivity_normal_to_the_film": {"r²SCAN+rVV10": 35.0, "r²SCAN": 39.2, "PBEsol": 37.3, "LDA": 29.3}, "static_permittivity's_principal_values": {"r²SCAN+rVV10": [22.6, 31.4, 45.6], "r²SCAN": [23.6, 33.4, 57.5], "PBEsol": [24.2, 33.5, 49.5], "LDA": [23.4, 33.5, 38.2]}, "mean_optical_permittivity": {"r²SCAN+rVV10": 4.71, "r²SCAN": 4.68, "PBEsol": 5.11, "LDA": 5.14}, "gap_eV": {"r²SCAN+rVV10": 4.75, "r²SCAN": 4.81, "PBEsol": 4.25, "LDA": 4.28, "HSE06": 5.9}, "lattice_constants_A": {"r²SCAN+rVV10": [5.158, 5.107, 5.101], "r²SCAN": [5.173, 5.121, 5.115], "PBEsol": [5.151, 5.106, 5.096], "LDA": [5.105, 5.058, 5.057]}, "share_of_Hf_and_Zr_with_eight_bonds_of_those_that_vacancies_allow": {"r²SCAN+rVV10": 0.34, "r²SCAN": 0.34, "PBEsol": 0.38, "LDA": 0.5}, "what_explains_them_in_r²SCAN+rVV10": {"angles_deg": [89.0, 90.9, 90.4], "volume_per_cation_site_A3": 33.59, "density_g_per_cm3": 10.275, "by_element": {"Nd": {"coordination": 7.7, "bond_A": 2.407, "bader_charge_e": 2.22, "mean_born_charge_e": 4.12, "shift_against_O_pm_per_MV_per_cm": 0.89}, "Hf": {"coordination": 6.6, "bond_A": 2.132, "bader_charge_e": 2.73, "mean_born_charge_e": 5.21, "shift_against_O_pm_per_MV_per_cm": 1.11}, "O": {"coordination": 3.4, "bond_A": 2.142, "bader_charge_e": -1.37, "mean_born_charge_e": -2.61}}, "mean_stress_in_the_plane_GPa": -0.1, "anions'_mean_tetragonal_shift_along_a_b_c_A": [0.22, 0.04, 0.11], "vacancies'_and_guest_anions'_sites": [{"what": "anion vacancy", "bonded_sites": ["Hf", "Hf", "Hf", "Hf"], "nearest_dopant_A": 4.2}], "effective_polar_frequency_per_cm": 231, "ions'_part_of_the_permittivity_33": {"linear": 27.0, "between fields of ±1 MV/cm": 27.2}}}, "monoclinic (P2₁/c)": {"not_found": "It distorted past our own limits for counting it as that phase. It ended 0.32 Å rms from the pure monoclinic phase, with 5 atoms over 0.7 Å from its sites, and 42% of the way to the polar phase."}}, "r²SCAN+rVV10_structure_of_the_polar_phase": {"cell_A": [[10.507, 0.004, 0.011], [-0.009, 10.085, 0.011], [-0.009, 0.004, 10.175]], "fractional_positions": {"Nd": "0.9915 0.9983 0.9954; 0.7571 0.5014 0.7492", "Hf": "0.9845 0.9907 0.5007; 0.0204 0.7533 0.7462; 0.0198 0.7570 0.2486; 0.9864 0.4890 0.9997; 0.9840 0.4899 0.4972; 0.0139 0.2596 0.7489; 0.0177 0.2625 0.2536; 0.7647 0.9850 0.7439; 0.7675 0.9952 0.2548; 0.7389 0.7681 0.0185; 0.7358 0.7609 0.4944; 0.7669 0.4904 0.2495; 0.7326 0.2573 0.0020; 0.7339 0.2556 0.4990; 0.4836 0.9915 0.9981; 0.4822 0.9933 0.4968; 0.4979 0.7640 0.7411; 0.5150 0.7584 0.2481; 0.4858 0.4888 0.0050; 0.4866 0.4870 0.5039; 0.5151 0.2524 0.7512; 0.5167 0.2583 0.2509; 0.2603 0.9916 0.7501; 0.2668 0.9918 0.2489; 0.2364 0.7541 0.9990; 0.2329 0.7575 0.4968; 0.2683 0.4859 0.7498; 0.2693 0.4912 0.2535; 0.2339 0.2627 0.0050; 0.2337 0.2568 0.5002", "O": "0.8540 0.8384 0.8676; 0.8837 0.8495 0.6230; 0.8694 0.8562 0.3764; 0.8765 0.8480 0.1343; 0.9468 0.5876 0.8196; 0.8243 0.5939 0.5484; 0.9374 0.5859 0.3090; 0.8106 0.5852 0.0513; 0.8734 0.3406 0.8803; 0.8836 0.3532 0.6217; 0.8659 0.3557 0.3755; 0.8837 0.3597 0.1287; 0.9280 0.0847 0.7906; 0.8103 0.0810 0.5596; 0.9352 0.0916 0.3203; 0.8072 0.0953 0.0817; 0.6139 0.8602 0.8745; 0.6274 0.8893 0.6242; 0.6147 0.8924 0.3754; 0.6314 0.9016 0.1275; 0.5846 0.6456 0.5940; 0.6860 0.6634 0.3149; 0.5719 0.6577 0.0713; 0.6096 0.3813 0.8813; 0.6261 0.3795 0.6202; 0.6191 0.3969 0.3743; 0.6334 0.3933 0.1273; 0.6774 0.1442 0.8283; 0.5670 0.1521 0.5734; 0.6800 0.1602 0.3230; 0.5603 0.1604 0.0722; 0.3634 0.8559 0.8719; 0.3783 0.8573 0.6192; 0.3654 0.8549 0.3713; 0.3885 0.8553 0.1209; 0.4551 0.5889 0.8249; 0.3274 0.5951 0.5767; 0.4368 0.5922 0.3270; 0.3222 0.5905 0.0746; 0.3662 0.3557 0.8759; 0.3832 0.3528 0.6263; 0.3697 0.3559 0.3782; 0.3826 0.3544 0.1284; 0.4306 0.0846 0.8184; 0.3157 0.0906 0.5718; 0.4333 0.0905 0.3210; 0.3161 0.0874 0.0680; 0.1237 0.8797 0.8646; 0.1332 0.8941 0.6200; 0.1164 0.8943 0.3742; 0.1444 0.8836 0.1296; 0.1945 0.6531 0.8191; 0.0725 0.6559 0.5686; 0.1849 0.6577 0.3219; 0.0657 0.6614 0.0662; 0.1200 0.3920 0.8768; 0.1354 0.3936 0.6274; 0.1201 0.3950 0.3772; 0.1362 0.4059 0.1281; 0.1746 0.1517 0.8309; 0.0667 0.1613 0.5672; 0.1860 0.1599 0.3222; 0.0734 0.1783 0.0823"}}, "notes_on_the_results": {"doubts": ["In every method the tetragonal cell has distorted with the cell's own period, and only 34 to 50% of the Hf and Zr that could have eight bonds keep them. That can halve its permittivity."]}, "run_times": ["one phase's search with PET-MAD, and its r²SCAN+rVV10 relaxations in our DFT code, 3 runs (95 atoms): 1,102 to 1,686 s each on 4 vCPUs (AMD EPYC).", "one phase's search with PET-MAD, and its r²SCAN+rVV10 relaxations in our DFT code, 3 runs (95 atoms): 1,264 to 2,782 s each on 8 vCPUs (AMD EPYC, Intel Xeon).", "one phase's r²SCAN+rVV10 relaxations in our DFT code as a clamped film, with starts and steps from PET-MAD, 3 runs (95 atoms): 190 to 1,887 s each on 8 vCPUs (Intel Xeon).", "r²SCAN+rVV10 relaxations and responses to fields and strains, for 2 phases, in our DFT code (95 atoms): 4,319 s on 16 vCPUs (Intel Xeon).", "the phases relaxed again in r²SCAN, in our DFT code, with steps from PET-MAD (95 atoms): 400 s on 8 vCPUs (Intel Xeon).", "r²SCAN relaxations and responses to fields and strains, for 2 phases, in our DFT code (95 atoms): 1,410 s on 16 vCPUs (AMD EPYC).", "the phases relaxed again in PBEsol, in our DFT code, with steps from PET-MAD (95 atoms): 324 s on 8 vCPUs (Intel Xeon).", "PBEsol relaxations and responses to fields and strains, for 2 phases, in our DFT code (95 atoms): 1,650 s on 16 vCPUs (Intel Xeon).", "the phases relaxed again in LDA, in our DFT code, with steps from PET-MAD (95 atoms): 232 s on 8 vCPUs (Intel Xeon).", "LDA relaxations and responses to fields and strains, for 2 phases, in our DFT code (95 atoms): 898 s on 16 vCPUs (AMD EPYC).", "HSE06 single points in our DFT code, with a search for lower electronic states (95 atoms): 24 s on one H100."]}